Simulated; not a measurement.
{"subject": "Segregation of Ni in place of Al to the Σ5 (210)[001] symmetric tilt boundary of NiAl (CsCl type)", "series": ["Guests in place of Al at the Σ5 (210)[001] symmetric tilt boundary of NiAl (CsCl type), in which the guest changes", "Ni in place of Al at the grain boundaries of NiAl (CsCl type), in which the boundary changes"], "method": "Plane-wave PAW r²SCAN, at a cutoff of 480 eV, with no spin–orbit coupling, zero-point energy or entropy. The periodic cell has 176 sites and one guest for every 0.73 nm² of the boundary, 8.6 Å from its images. Its size is fixed, and its second boundary, whose atoms are held, is 14.4 Å away. The learned potential PET-MAD proposed forms at the boundary from 42 starts. r²SCAN relaxed 7 of those forms, mostly the likeliest to be lowest. The perfect crystal, in a cell of 128 sites, was searched likewise. A guest beside a vacancy wasn't tried, and a large one may lie lower there. Relaxations ran to 0.015 eV/Å, looser than the program's default, on 5 k-points with a Gaussian smearing of 0.25 eV. Each energy is a single point on 27 k-points, at a smearing of 0.15 eV, with a search for lower electronic states, extrapolated to no smearing. In those the program solves a few k-points and interpolates to the rest, which isn't its default, and the search's trials take a coarser mesh. The other cells' meshes are about as dense. The other methods are such single points on r²SCAN's lowest structures, scaled to their own volume of NiAl: PBEsol (360 eV, lengths × 0.9993) and RPBE (360 eV, lengths × 1.0186). Neighbours are an element's atoms up to 1.25 times as far as its nearest. A segregation energy is a form's energy less that of the guest's lowest form in the perfect crystal, so a negative one means that the boundary binds it. Whether the guest would dissolve or precipitate isn't tested.", "known_errors": "In our tests on 6 cases in conducting compounds, twice the area moved the lowest segregation energy by 0.03 eV on average (3% of the mean size, and at most 0.05 eV), and the change in the work of separation by 0.02 eV on average (2% of the mean size, and at most 0.03 eV). Harder searches on other potentials found a form over 0.05 eV lower, in the bulk or at the boundary, in 1 of 20 random cases, and on the faces in 1 of 20. The wider cells were of NiAl, RuAl and TiN, the searches were in those, ZrN and TaN, and neither had a silicide or an antisite.", "lab_check": "Too few measurements could be compared to pass or fail our segregation energies in conducting compounds. Against the only one, a loosely measured free energy in NiAl, r²SCAN bound the guest too strongly, by 438% of the measured size.", "clean_boundary": {"method": "r²SCAN", "crystal": "CsCl type", "sigma": 5, "disorientation_deg": 36.87, "energy_J_m2": 1.189, "excess_volume_A": 0.34, "work_of_separation_J_m2": 3.28, "roomiest_hole_radius_A": 1.98, "roomiest_hole_radius_in_the_bulk_A": 1.6, "repeat_in_coincidence_cells": 1, "found_by": "A search of 932 trials on interatomic potentials, ranked by the learned PET-MAD, varied the grains' slide, the boundary's number of atoms and its repeat, at the crystal's composition. r²SCAN relaxed the lowest candidates, and this is the lowest of those that ended soundly, or the simplest that ties with it."}, "in_the_perfect_crystal": [{"form": "in place of Al", "r²SCAN": {"site_without_the_guest": {"neighbours": "8 Ni at a mean 2.48 Å and 6 Al at a mean 2.86 Å", "Voronoi_volume_A3": 11.7}, "guest_to_neighbours_A": {"Ni": [2.49, 2.49, 2.49, 2.49, 2.49, 2.49, 2.5, 2.5], "Al": [2.8, 2.8, 2.8, 2.8, 2.81, 2.81]}, "guest_Voronoi_volume_A3": 11.7, "largest_move_of_the_host_A": 0.06, "guest_Bader_charge_e": -0.22, "guest_Hirshfeld_moment_muB": 0.0}, "PBEsol": {"guest_Hirshfeld_moment_muB": 0.0}, "RPBE": {"guest_Hirshfeld_moment_muB": 0.0}}], "at_the_boundary": [{"form": "in place of Al, 0.8 Å from the plane", "such_places_per_nm2": 5.45, "r²SCAN": {"site_without_the_guest": {"neighbours": "6 Ni at a mean 2.48 Å and 8 Al at a mean 2.97 Å", "Voronoi_volume_A3": 13.6}, "guest_off_that_site_A": 0.49, "guest_to_neighbours_A": {"Ni": [2.53, 2.53, 2.55, 2.56, 2.9, 2.91, 3.16], "Al": [2.61, 2.61, 2.64, 2.64, 2.81, 2.81]}, "guest_Voronoi_volume_A3": 13.3, "largest_move_of_the_host_A": 0.1, "guest_Bader_charge_e": -0.62, "guest_Hirshfeld_moment_muB": 0.0, "segregation_energy_eV": -0.33}, "PBEsol": {"guest_Hirshfeld_moment_muB": 0.0}, "RPBE": {"guest_Hirshfeld_moment_muB": 0.0}}, {"form": "in place of Al, 1.9 Å from the plane", "such_places_per_nm2": 5.45, "r²SCAN": {"site_without_the_guest": {"neighbours": "7 Ni at a mean 2.51 Å and 7 Al at a mean 2.95 Å", "Voronoi_volume_A3": 13.3}, "guest_off_that_site_A": 0.37, "guest_to_neighbours_A": {"Ni": [2.49, 2.49, 2.55, 2.56, 2.59, 2.8, 2.8], "Al": [2.57, 2.63, 2.63, 2.8, 2.8, 3.18]}, "guest_Voronoi_volume_A3": 12.9, "largest_move_of_the_host_A": 0.12, "guest_Bader_charge_e": -0.63, "guest_Hirshfeld_moment_muB": 0.0, "segregation_energy_eV": -0.21}}, {"form": "in place of Al, 0.8 Å from the plane (the roomiest site)", "such_places_per_nm2": 5.45, "r²SCAN": {"site_without_the_guest": {"neighbours": "6 Ni at a mean 2.47 Å and 8 Al at a mean 3.08 Å", "Voronoi_volume_A3": 13.7}, "guest_off_that_site_A": 0.37, "guest_to_neighbours_A": {"Ni": [2.37, 2.52, 2.52, 2.61, 2.61, 2.92], "Al": [2.54, 2.65, 2.65, 2.76, 2.77, 3.01]}, "guest_Voronoi_volume_A3": 13.2, "largest_move_of_the_host_A": 0.13, "guest_Bader_charge_e": -0.73, "guest_Hirshfeld_moment_muB": 0.0, "segregation_energy_eV": -0.16}}, {"form": "in place of Al, 3.4 Å from the plane (the tightest site)", "such_places_per_nm2": 5.45, "r²SCAN": {"site_without_the_guest": {"neighbours": "8 Ni at a mean 2.46 Å and 6 Al at a mean 2.87 Å", "Voronoi_volume_A3": 11.5}, "guest_to_neighbours_A": {"Ni": [2.38, 2.38, 2.45, 2.45, 2.51, 2.51, 2.51, 2.52], "Al": [2.66, 2.68, 2.82, 2.82, 2.9, 3.06]}, "guest_Voronoi_volume_A3": 11.4, "largest_move_of_the_host_A": 0.09, "guest_Bader_charge_e": -0.26, "guest_Hirshfeld_moment_muB": 0.0, "segregation_energy_eV": -0.12}}, {"form": "in place of Al, 3.5 Å from the plane", "such_places_per_nm2": 5.45, "r²SCAN": {"site_without_the_guest": {"neighbours": "8 Ni at a mean 2.46 Å and 6 Al at a mean 2.88 Å", "Voronoi_volume_A3": 11.5}, "guest_to_neighbours_A": {"Ni": [2.42, 2.43, 2.44, 2.45, 2.48, 2.48, 2.49, 2.49], "Al": [2.69, 2.74, 2.8, 2.8, 2.93, 3.0]}, "guest_Voronoi_volume_A3": 11.4, "largest_move_of_the_host_A": 0.07, "guest_Bader_charge_e": -0.24, "guest_Hirshfeld_moment_muB": 0.0, "segregation_energy_eV": -0.03}}, {"form": "in place of Al, 2.1 Å from the plane", "such_places_per_nm2": 5.45, "r²SCAN": {"site_without_the_guest": {"neighbours": "8 Ni at a mean 2.46 Å and 7 Al at a mean 3.09 Å", "Voronoi_volume_A3": 11.9}, "guest_to_neighbours_A": {"Ni": [2.41, 2.41, 2.46, 2.46, 2.46, 2.46, 2.48, 2.48], "Al": [2.67, 2.78, 2.78, 2.84, 3.07]}, "guest_Voronoi_volume_A3": 11.5, "largest_move_of_the_host_A": 0.1, "guest_Bader_charge_e": -0.21, "guest_Hirshfeld_moment_muB": 0.0, "segregation_energy_eV": 0.08}}], "lowest_form": {"segregation_energy_eV": {"r²SCAN": -0.33, "PBEsol": -0.27, "RPBE": -0.31}, "agreement": "The methods agree on the sign. In r²SCAN, PBEsol and RPBE the boundary binds the guest. They span 0.06 eV, or 18% of the largest."}, "cohesion": {"method": "The cell is parted at the weakest cut that was found for the clean boundary (others may be as weak) by 13 Å of vacuum, with a dipole correction, and relaxed. The change in the work of separation is the guest's energy on the faces less that in its lowest form at the boundary (Rice and Wang's measure), so a positive one strengthens it and a negative one embrittles it. This is ideal brittle parting, with no plasticity, and it matters only as far as the guest gathers there. r²SCAN relaxed 4 of the potential's forms on the faces.", "lab_check": "Too few measurements could be compared to pass or fail our changes to cohesion in conducting compounds. r²SCAN had the right sign for 0 of 2 guests that mechanical tests find to strengthen NiAl's boundaries, or for 2 of 2 with the guest left where the cut finds it. No other compound was checked.", "doubts": ["Some of these results are doubtful; see the notes after them."], "with_the_guest_in_its_lowest_form_on_or_just_under_either_face": {"form": "in place of Al, 2.6 Å beneath the outermost plane of a face that ends in Al", "r²SCAN": {"site_without_the_guest": {"neighbours": "8 Ni at a mean 2.48 Å and 6 Al at a mean 2.84 Å", "Voronoi_volume_A3": 11.7}, "guest_to_neighbours_A": {"Ni": [2.44, 2.44, 2.47, 2.47, 2.5, 2.5, 2.56, 2.56], "Al": [2.59, 2.68, 2.76, 2.87, 2.87, 2.89]}, "guest_Voronoi_volume_A3": 11.5, "largest_move_of_the_host_A": 0.21, "guest_Bader_charge_e": -0.27, "guest_Hirshfeld_moment_muB": 0.0, "change_in_work_function_eV": -0.06, "segregation_energy_eV": -0.17}, "PBEsol": {"guest_Hirshfeld_moment_muB": 0.0}, "RPBE": {"guest_Hirshfeld_moment_muB": 0.0}, "change_in_work_of_separation_eV_per_guest": {"r²SCAN": 0.17, "PBEsol": 0.11, "RPBE": 0.17}, "at_this_coverage": {"r²SCAN": {"J_m2": 0.04, "percent_of_the_clean_work": 1.1}}, "agreement": "The methods agree on the sign. In r²SCAN, PBEsol and RPBE it raises the work of separation of the boundary. They span 0.06 eV, or 35% of the largest."}, "with_the_guest_left_where_that_cut_finds_it": {"form": "in place of Al, 0.6 Å beneath the outermost plane of a face that ends in Al and Ni, though open to the vacuum", "r²SCAN": {"site_without_the_guest": {"neighbours": "6 Ni at a mean 2.48 Å and 4 Al at a mean 2.88 Å"}, "guest_to_neighbours_A": {"Ni": [2.43, 2.43, 2.45, 2.45, 2.5, 2.5], "Al": [2.75, 2.76, 2.76, 2.81]}, "largest_move_of_the_host_A": 0.11, "guest_Bader_charge_e": -0.17, "guest_Hirshfeld_moment_muB": 0.47, "change_in_work_function_eV": -0.01, "segregation_energy_eV": 0.4}, "PBEsol": {"guest_Hirshfeld_moment_muB": 0.0}, "RPBE": {"guest_Hirshfeld_moment_muB": 0.0}, "change_in_work_of_separation_eV_per_guest": {"r²SCAN": 0.74, "PBEsol": 0.73, "RPBE": 0.64}, "at_this_coverage": {"r²SCAN": {"J_m2": 0.16, "percent_of_the_clean_work": 4.9}}, "agreement": "The methods agree on the sign. In r²SCAN, PBEsol and RPBE it raises the work of this parting, which isn't the easiest. They span 0.10 eV, or 14% of the largest."}, "notes_on_the_results": {"doubts": ["In r²SCAN, on the faces, the cell without the guest is magnetic, which may be an artefact."]}}, "structure": {"about": "The lowest form at the boundary, relaxed in r²SCAN, in Å, from the guest outwards. The boundary is normal to z.", "cell": [[5.728, 6.404, 0.0], [-5.728, 6.404, 0.0], [0.0, 0.0, 28.848]], "atoms": "Ni 0.00 0.00 0.00; Ni 1.35 2.13 -0.06; Ni -1.35 2.13 -0.06; Ni -1.42 -1.65 -1.34; Ni 1.42 -1.65 -1.34; Al 1.40 -1.95 1.01; Al -1.40 -1.95 1.01; Al 1.41 0.70 2.12; Al -1.41 0.70 2.12; Al -2.76 0.20 -0.44; Al 2.77 0.20 -0.44; Ni -1.37 0.90 -2.40; Ni 1.37 0.90 -2.40; Ni 0.00 -1.19 2.92; Al 0.00 -0.99 -3.14; Ni 0.00 2.68 1.92; Al 0.00 2.89 -1.86; Al 0.00 -3.57 -1.82; Ni 0.00 -3.76 1.89; Ni 2.85 -1.19 2.92; Ni -2.85 -1.19 2.92; Ni 2.86 2.66 1.88; Ni -2.86 2.66 1.88; Al -2.84 -0.97 -3.15; Al 2.85 -0.97 -3.15; Ni 0.00 1.31 4.20; Al -2.84 2.86 -1.80; Al 2.85 2.86 -1.80; Ni -1.44 -4.32 -0.05; Ni 1.45 -4.32 -0.05; Al 0.00 1.59 -4.38; Ni -4.28 -1.60 -1.32; Ni 4.28 -1.60 -1.32; Al 1.44 4.44 1.03; Al -1.44 4.44 1.03; Al -4.29 0.70 2.17; Al 4.29 0.70 2.17; Ni -1.43 -2.92 -3.75; Ni 1.44 -2.92 -3.75; Ni -4.26 0.90 -2.43; Ni 4.26 0.90 -2.43; Al -1.43 -3.12 3.67; Al 1.43 -3.12 3.67; Al -1.42 -0.57 4.86; Al 1.43 -0.57 4.86; Al -1.44 3.30 3.68; Al 1.44 3.30 3.68; Ni -2.84 1.30 4.19; Ni 2.85 1.30 4.19; Ni -1.42 -0.32 -5.03; Ni 1.42 -0.32 -5.03; Ni -1.43 3.51 -3.76; Ni 1.44 3.51 -3.76; Al -2.84 1.58 -4.36; Al 2.84 1.58 -4.36; Ni 0.00 5.22 2.93; Ni 0.00 -2.48 5.57; Al 0.00 -2.27 -5.68; Al 0.00 -6.21 -0.45; Al 0.00 5.44 -3.15; Al -4.29 -0.57 4.87; Al 4.29 -0.57 4.87; Al 0.00 -4.83 -4.37; Ni -4.28 -0.32 -5.02; Ni 4.29 -0.32 -5.02; Ni 0.00 -5.10 4.21; Al -1.43 1.99 6.16; Al 1.43 1.99 6.16; Ni -2.86 -2.47 5.55; Ni 2.86 -2.47 5.55; Al -2.86 -2.26 -5.69; Al 2.86 -2.26 -5.69; Ni 0.00 0.09 6.78; Ni 0.00 3.94 5.55; Ni -1.43 2.23 -6.31; Ni 1.43 2.23 -6.31; Al 0.00 0.29 -6.95; Al 0.00 4.16 -5.69; Ni -2.85 0.09 6.77; Ni 2.86 0.09 6.78; Al -2.86 0.29 -6.94; Al 2.86 0.29 -6.94; Ni -1.43 -4.18 -6.30; Ni 1.44 -4.18 -6.30; Al -1.43 -4.42 6.15; Al 1.44 -4.42 6.15; Al -1.43 -1.85 7.46; Al 1.43 -1.85 7.47; Ni -1.43 -1.65 -7.63; Ni 1.43 -1.65 -7.63; Ni 0.00 2.62 8.10; Al 0.00 2.85 -8.25; Al -1.43 4.56 7.46; Al 1.44 4.56 7.46; Al -1.43 0.70 8.72; Al 1.43 0.70 8.73; Ni 0.00 -3.79 8.10; Ni -2.86 2.62 8.10; Al 0.00 -3.55 -8.24; Ni 2.87 2.62 8.10; Ni -1.43 0.91 -8.86; Ni 1.44 0.91 -8.86; Ni -1.43 4.76 -7.63; Ni 1.44 4.76 -7.63; Al -2.86 2.85 -8.25; Al 2.87 2.85 -8.25; Al 0.00 -6.12 -6.94; Ni 0.00 -6.32 6.77; Ni 0.00 -1.24 9.38; Al 0.00 -0.99 -9.54; Al -4.29 0.70 8.72; Al 4.30 0.70 8.72; Ni -4.29 0.91 -8.85; Ni 4.30 0.91 -8.85; Ni -2.86 -1.24 9.39; Ni 2.87 -1.24 9.39; Al -2.86 -0.99 -9.54; Al 2.87 -0.99 -9.54; Al -1.43 -3.15 10.03; Al 1.44 -3.14 10.03; Al -1.43 3.26 10.03; Al 1.44 3.26 10.03; Ni -1.43 -2.87 -10.20; Ni 1.44 -2.87 -10.20; Ni 0.00 5.17 9.38; Ni 0.00 1.35 10.67; Al 0.00 1.56 -10.73; Ni -1.43 3.54 -10.20; Ni 1.44 3.54 -10.20; Al 0.00 5.41 -9.54; Ni -2.86 1.34 10.66; Ni 2.87 1.34 10.66; Al -2.86 1.56 -10.73; Al 2.87 1.56 -10.73; Al -1.43 -0.59 11.27; Al 1.44 -0.59 11.27; Ni -1.43 -0.37 -11.49; Ni 1.44 -0.37 -11.49; Al 0.00 -4.85 -10.73; Ni 0.00 -5.06 10.66; Al -4.29 -0.59 11.26; Al 4.30 -0.59 11.26; Ni 0.00 -2.48 11.98; Ni -4.29 -0.37 -11.49; Ni 4.30 -0.37 -11.49; Al 0.00 -2.26 -12.24; Ni -2.86 -2.47 11.98; Ni 2.87 -2.47 11.98; Ni 0.00 3.93 11.98; Al -2.86 -2.26 -12.24; Al 2.87 -2.26 -12.24; Ni -1.43 2.19 -12.52; Ni 1.44 2.20 -12.52; Al -1.43 1.99 12.60; Al 1.44 1.99 12.60; Al 0.00 4.14 -12.24; Ni 0.00 0.06 13.11; Ni -1.43 -4.21 -12.52; Ni 1.44 -4.21 -12.52; Al 0.00 0.41 -13.38; Ni -2.86 0.06 13.11; Ni 2.87 0.06 13.11; Al -1.43 -4.42 12.60; Al 1.44 -4.42 12.60; Al -2.86 0.41 -13.38; Al 2.87 0.41 -13.38; Al -1.43 -1.76 13.97; Al 1.44 -1.76 13.97; Ni 0.00 -6.34 13.11; Ni 0.00 2.74 14.38; Al 0.00 -5.99 -13.38; Al -1.43 4.65 13.97; Al 1.44 4.65 13.97; Ni 0.00 -3.66 14.38; Ni -2.86 2.74 14.38; Ni 2.87 2.74 14.38"}, "run_times": ["relaxations with the learned potential PET-MAD, which propose the guest's sites, 3 runs (128 to 176 atoms): 34 to 166 s each on 16 vCPUs (AMD EPYC).", "r²SCAN relaxation, 4 runs (128 to 176 atoms): 86 to 378 s each on 8 vCPUs (AMD EPYC).", "r²SCAN single point, with a search for lower electronic states, in the DFT code, 11 runs (128 to 176 atoms): 30 to 138 s each on one H200.", "r²SCAN single point, with a search for lower electronic states, in the DFT code, 2 runs (128 to 176 atoms): 240 to 771 s each on 16 vCPUs (AMD EPYC).", "PBEsol stresses of the perfect crystal, for its lattice, in the DFT code (2 atoms): 5 s on 16 vCPUs (AMD EPYC).", "PBEsol single point, with a search for lower electronic states, in the DFT code, 5 runs (128 to 176 atoms): 21 to 40 s each on one H200.", "PBEsol single point, with a search for lower electronic states, in the DFT code (128 atoms): 56 s on 16 vCPUs (AMD EPYC).", "RPBE stresses of the perfect crystal, for its lattice, in the DFT code (2 atoms): 7 s on 16 vCPUs (AMD EPYC).", "RPBE single point, with a search for lower electronic states, in the DFT code, 6 runs (128 to 176 atoms): 21 to 41 s each on one H200.", "RPBE single point, with a search for lower electronic states, in the DFT code (128 atoms): 88 s on 16 vCPUs (AMD EPYC).", "r²SCAN relaxation, 8 runs (176 atoms): 298 to 452 s each on 16 vCPUs (AMD EPYC, Intel Xeon).", "r²SCAN relaxation (176 atoms): 12 s on one H100.", "r²SCAN relaxation, 4 runs (176 atoms): 24 to 41 s each on one H200.", "PBEsol single point, with a search for lower electronic states, in the DFT code (176 atoms): 36 s on one H100."]}